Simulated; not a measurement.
{"formula": "Y2AgAu", "space_group": "Fm-3m", "property": "relaxed structure and formation energy", "method": {"name": "r²SCAN", "program": "our DFT code", "known_error": "On alloys and other crystals with few anions or none in our tests, it missed measured formation enthalpies by 0.05 eV per atom and volumes by 1.5% on average. Its competing phases and elements may have used any of our builds. Put on one zero, their energies agreed within 0.13 meV per atom in nine of ten, but about one magnetic run in fifty ended in another state."}, "notes": ["A learned potential took the relaxation's first steps, and DFT finished it. No distortion of lower symmetry was looked for, except any that an order of spins or orbitals brings, so the crystal may be unstable against one.", "The values with spin–orbit coupling rest on a further run, with no atom moved. All the others leave it out. In our tests on six compounds, our DFT code and VASP differed by 0.01 eV per atom on average in the coupling's effect on the formation energy.", "The hull is built from a list of measured and predicted phases of these elements, in the same method. Most of those were relaxed by a learned potential and then loosely by DFT, which in a few left the potential's cell as it was.", "In our tests the cohesive energies of 22 transition metals missed by 0.4 eV per atom on average, and a compound carries its elements' errors in proportion.", "The states at the Fermi level are averaged over about 0.1 eV.", "The formation energy is relative to hcp Y (ferromagnetic in r²SCAN, unlike the real metal; the moments lower that metal by about 40 meV per Y atom), fcc Ag and fcc Au.", "Our list of phases has no other structure of this formula, so none was compared.", "The relaxed crystal is itself among the listed phases, one from the Materials Project."], "values": {"formation_energy_eV_per_atom": -0.627, "energy_above_hull_meV_per_atom": 13, "cohesive_energy_eV_per_atom": 4.26, "band_gap_eV": 0.0, "states_at_fermi_level_per_eV_per_atom": 0.55, "unenhanced_sommerfeld_coefficient_mJ_per_K2_per_mol_of_atoms": 1.3, "density_g_per_cm3": 8.59, "volume_Å3_per_atom": 23.34, "magnetic_order": "none", "formation_energy_with_spin_orbit_eV_per_atom": -0.647, "band_gap_with_spin_orbit_eV": 0.0, "states_at_fermi_level_with_spin_orbit_per_eV_per_atom": 0.5, "dimensions_of_bonding": 3, "is_polar": false, "nearest_neighbours_Å": {"Y–Ag": 3.12, "Y–Au": 3.12}, "neighbours": {"Y": "4 Au at 3.12 Å, 4 Ag at 3.12 Å and 6 Y at 3.60 Å", "Ag": "8 Y at 3.12 Å and 6 Au at 3.60 Å", "Au": "8 Y at 3.12 Å and 6 Ag at 3.60 Å"}, "lowest_mixture_of_other_formulas": [{"formula": "YAg", "space_group": "Pm-3m", "share_of_atoms": 0.5, "formation_energy_eV_per_atom": -0.323, "structure_is_from": "the Materials Project"}, {"formula": "YAu", "space_group": "Cmcm", "share_of_atoms": 0.5, "formation_energy_eV_per_atom": -0.957, "structure_is_from": "the Materials Project"}], "energy_above_that_mixture_meV_per_atom": 13}, "structure": {"cell": {"a": 7.201}, "sites": [["Y", "8c", 0.25, 0.25, 0.25], ["Ag", "4a", 0, 0, 0], ["Au", "4b", 0.5, 0.5, 0.5]], "relaxed_in": "r²SCAN", "before_relaxation": {"source": "a calculated one from the Alexandria database", "space_group": "Fm-3m", "cell": {"a": 7.246}, "sites": [["Y", "8c", 0.25, 0.25, 0.25], ["Ag", "4a", 0, 0, 0], ["Au", "4b", 0.5, 0.5, 0.5]]}}, "notes_on_the_results": {"notes": ["No lower state came from starting with parallel or opposed spins."]}, "run_times": {"relaxation_and_ground_state": ["The learned potential PET-MAD, first guess at the structure, which DFT may not use (4 atoms): 8 s on 4 vCPUs (AMD EPYC).", "Our DFT code, r²SCAN single point, 12 runs: from 4 s (4 atoms, 7×7×7 k-mesh, light settings) to 17 s (8 atoms, 256 k-points, spin-polarised, light settings) on 4 vCPUs (AMD EPYC), summing to 1.7 min.", "Our DFT code, r²SCAN relaxation, 2 runs (4 atoms, 4 steps): 6 s (432 k-points) and 12 s (13×13×13 k-mesh) on 4 vCPUs (AMD EPYC).", "Our DFT code, r²SCAN single point with band energies (4 atoms, 8×8×8 k-mesh, bands at 96 k-points): 8 s on 4 vCPUs (AMD EPYC).", "Our DFT code, r²SCAN single point with density of states (4 atoms, 11×11×11 k-mesh): 9 s on 4 vCPUs (AMD EPYC).", "Our DFT code, r²SCAN+SOC single point with density of states (4 atoms, 11×11×11 k-mesh): 10 s on 16 vCPUs (AMD EPYC).", "Together these used 12 vCPU-minutes."]}}